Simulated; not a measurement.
{"formula": "TlNiCrCl6", "space_group": "P312", "property": "altermagnetism and spin splitting", "method": {"name": "r²SCAN+U+rVV10 (U = 2.4 eV on Ni and 1 eV on Cr)", "program": "dft", "known_error": "Its classing of a given order agreed with a second analysis for all 137 antiferromagnets in our tests, so it is as sure as the calculated order and structure."}, "notes": ["These values belong to the calculated collinear order, which may well not be the real one, and another order would have others.", "The values leave out spin–orbit coupling.", "The remaining notes are on the crystal's structure and ground state.", "In our tests on five chlorides and bromides, the gap in r²SCAN with a U was up to 1.5 eV too narrow.", "r²SCAN+U+rVV10 can choose the wrong magnetic order, or give one to a crystal that really has none."], "caution": "The crystal's structure or ground state is in some doubt; see the notes after the results.", "structure": {"cell": {"a": 6.148, "c": 7.093}, "sites": [["Tl", "1a", 0, 0, 0], ["Ni", "1d", "1/3", "2/3", 0.5], ["Cr", "1f", "2/3", "1/3", 0.5], ["Cl", "6l", 0.3675, 0.0059, 0.3099]], "relaxed_in": "r²SCAN+U+rVV10 (U = 2.4 eV on Ni and 1 eV on Cr)", "starting_structure": "a calculated one from the Alexandria database"}, "values": {"is_altermagnet": false, "largest_spin_moment_within_a_sphere_μB": 2.74}, "ground_state": {"method": "r²SCAN+U+rVV10", "program": "dft", "energy_above_hull_meV_per_atom": 42, "magnetic_order": "antiferromagnetic", "kind_of_order_is_decided_in_this_method": false}, "notes_on_the_results": {"notes": ["In the calculated order, spins are opposed in all of the Cr–Ni pairs at 3.55 Å. The real crystal's pattern can be another.", "It isn't an altermagnet, since a translation takes one spin's atoms to the other's, which makes the two spins' bands the same at every k-point. None of the orders that were searched is one.", "The remaining notes are on the crystal's structure and ground state.", "The magnetic order is undecided, since the lowest states are too close to rank with confidence.", "The gap depends on the order: in r²SCAN+U+rVV10 and on the same k-points, another state, with a net moment of 1.0 μB per formula unit, has a gap that is 0.16 eV narrower."]}}